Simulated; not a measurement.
{"formula": "Sc2Cu2Sb", "space_group": "P4/mbm", "property": "optical response and colour of a metal", "method": {"name": "r²SCAN", "program": "dft", "known_error": "In our tests on 21 metals, its reflectance near 633 nm missed the measured one by 4 percentage points in the median, but by 19 to 28 in copper, TiN and AuAl₂, and in an earlier test by 38 in VN."}, "notes": ["The spectrum is that of independent particles, without local fields or spin–orbit coupling. The free electrons' damping isn't calculated, but taken as 0.1 eV. The transitions between bands are smeared by 0.1 eV, and their lifetimes, which would smooth peaks and dips, are left out.", "A reflectance is a flat surface's at normal incidence, and the colour is that of its mirror reflection in daylight. They and ε are means over polarisations. The film is free-standing and has that mean ε, and the sunlight is AM1.5G. The sphere is far smaller than the wavelength, and a value for a range is a mean over photon energy.", "r²SCAN puts the filled d bands of Cu too high, so any transitions from them begin too low, in a true metal by some tenths of an eV.", "The lowest plasmon is taken as the first energy at which ε₁ rises through zero with an ε₂ under 2, or under 5 if that zero is sharp. The strongest peak of energy loss can lie far higher. Over 8 eV ε₁ often grazes zero, so the plasmon can be many eV wide, and another zero could have counted. Its energy hasn't been tested against measurement."], "structure": {"cell": {"a": 6.828, "c": 3.88}, "sites": [["Sc", "4g", 0.1667, 0.6667, 0], ["Cu", "4h", 0.3761, 0.8761, 0.5], ["Sb", "2b", 0, 0, 0.5]], "relaxed_in": "r²SCAN", "starting_structure": "a calculated one from the Alexandria database"}, "values": {"unscreened_plasma_energy_of_free_electrons_eV": 3.05, "least_unscreened_plasma_energy_over_polarisations_eV": 2.36, "polarisation_of_plasmon_and_onset": "along c", "lowest_plasmon_eV": 14.82, "interband_onset_eV": null, "reflectance_percent": {"450 nm": 49, "550 nm": 50, "633 nm": 55, "650 nm": 55}, "permittivity_at_633_nm": {"ε1": 5.0, "ε2": 20}, "interband_ε2": {"0.5 eV": 21, "0.75 eV": 28, "1 eV": 38, "1.25 eV": 36, "1.5 eV": 23, "2 eV": 21, "3 eV": 13, "5 eV": 6.7}, "colour_CIELAB": {"L*": 77, "a*": 3, "b*": 2, "C*": 4}, "sunlight_absorbed_by_an_opaque_piece_percent": 44, "daylight_through_a_10_nm_film_percent": 23, "width_of_hyperbolic_range_eV": 0.0, "absorption_of_a_small_sphere_in_water_um2_per_um3": {"400 to 700 nm": 16, "700 to 1350 nm": 4.5}, "mean_interband_ε2_from_800_to_2500_nm": 31}, "ground_state": {"method": "r²SCAN", "program": "dft", "energy_above_hull_meV_per_atom": 85, "magnetic_order": "none"}, "notes_on_the_results": {"notes": ["The free electrons' plasma energy is 3.05 eV (2.4 across c and 4.1 along c). The plasmon is given for light polarised along c, where the crystal conducts best. That polarisation's ε₁ first rises through zero at 0.78 eV, but with an ε₂ of 31 that is too damped to count as a plasmon. The lowest zero that is sharp, or has little loss, is the plasmon at 14.82 eV.", "Up to 8 eV, the mean ε₂ of the transitions between bands has local peaks of 39 at 1.1 eV and 8.7 at 5.5 eV. For light polarised along c, the ε₂ of the transitions between bands is already over 1 at 0.3 eV, the lowest energy that is looked at, so no onset is given. A clear window, in which it stays under 1 just above the plasmon, is looked for only where the plasmon lies under 5 eV.", "At 633 nm, by axis, ε is 10 + 26i across c and −5.3 + 8.4i along c. Depending on the polarisation, it reflects 54% across c and 56% along c, a contrast of 3 points by the unrounded values.", "Between 0.5 and 5 eV, a small sphere of it in water absorbs with its most prominent peak at 4.78 eV, where its cross-section for each volume is 62 μm² per μm³ and ε is 0.14 + 5.2i for the polarisation that absorbs most. The sphere's plasmon needs ε₁ near −3.5 and a small ε₂.", "From 2.35 eV to 3.53 eV, ε₁ is negative for one polarisation and positive for another, and that is the widest of several such stretches. But to count as hyperbolic it has to be larger in size than ε₂ in both, and no such range is 0.05 eV wide. Within that stretch it comes nearest at 2.96 eV, where ε is −4.8 + 15i across c and 5.6 + 8.5i along c."]}, "run_times": {"this_property": ["r²SCAN single point with independent-particle optics (10 atoms, 350 k-points, 175-point k-mesh for the optics, 152 bands, k·p interpolation between the k-points): 60 s on 4 vCPUs (AMD EPYC)."]}}